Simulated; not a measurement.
{"film": "amorphous In–Ga–Zn oxide (In:Ga:Zn = 2:3:1)", "defect": "two H in an oxygen vacancy", "method": "Plane-wave PAW DFT in VASP 6.6.1, with the potentials In_d, Ga_d_GW, Zn, O and H, at 450 eV, in a periodic amorphous cell of about 72 metal atoms, made self-consistent at the one k-point (¼, ¼, ¼). Each run begins with a rough one in PBEsol, which in a charged cell gives a BRMIX warning, as it starts from neutral atoms. Every run is a single point at a structure that r²SCAN relaxed in our DFT code, in a cell that a learned potential had quenched. A defect's structure is a minimum from a search about one site. It needn't be the lowest there, nor its charge the stable one. The cell has one defect for about 100 O, and a uniform background cancels any charge. Its O are matched to the perfect film's by the least movement, which also names any vacant site, and a distance from the defect is from the nearest of that site and its H. r²SCAN and LAK are meta-GGAs, and HSE06 is a screened hybrid. A quadrupole coupling, as NMR sees it, is C_Q = eQV_zz/h, where V_zz is the largest principal value in size of the electric field gradient at the nucleus, with the atoms at rest and no spin. η is that tensor's asymmetry, from 0 to 1, and near 1 the sign of C_Q means little. Q is 2.85783 for ²H, −25.58 for ¹⁷O, 772 for ¹¹⁵In, 107 for ⁷¹Ga and 122 for ⁶⁷Zn, in mb (Pyykkö, Mol. Phys. 116, 1328, 2018), the last good to 8%. The cores are frozen, so their polarisation is left out. The atoms described are any H, any hydroxyl's O, the nearest metal to any H on metal and, where electrons are trapped, the nearby metal or pair of metals whose spheres gain most s electrons in r²SCAN. Beside an H, those must also match the metals that hold the electrons in our DFT code. If that leaves no O or no metal, the most changed one is added, which is that within 4 Å whose 1s level the defect moves most, up or down. In, Ga and Zn count as bonded to O within 2.65, 2.35 and 2.5 Å, and to H within 2.45, 2.2 and 2.25, and H to O within 1.3.", "film's_making": "The film is modelled by 8 cubic, periodic and stoichiometric cells of 174 atoms, with no surface and no hydrogen of their own. A learned potential cooled each from a melt, at 10 K/ps from 1,900 to 700 K, at no pressure. r²SCAN relaxed the cells to zero pressure, though a cube keeps a shear stress of about 1 GPa, and aged them: it put a vacancy (neutral, and +2) or a proton at each O, or a hydride beside each metal atom, relaxed, undid that and relaxed again, and kept any form that was over 0.04 eV lower with no O–O or metal–metal bond. A wider search can still find lower ones. A sputtered or ALD film isn't made so, and its structure may differ.", "known_errors": "Against PySCF's r²SCAN with all electrons in 11 small molecules, the gradients at In, Ga and Zn were on average 10 to 12% too small with the usual potentials, and 2 to 4% with semicore ones, which free the next s and p shells. With either they were about 4% too small at O, and 3% too large at H. In four cells of amorphous InGaZnO₄, semicore potentials raised In's by 10%, Ga's by 9% and Zn's by 4%. No value here is corrected for that. In five defects' cells with the usual potentials, a cutoff of 600 eV or four k-points moved an element's in r²SCAN by under 1% on average. No larger cell was tried, and no second code has repeated a film.", "lab_check": "Against seven measured couplings of Zn, Ga and O in crystalline oxides and hydroxides, r²SCAN's median miss was 20%, which misses our bar of 15%, LAK's 20% and HSE06's 18%. r²SCAN's were 20 to 26% too small at three Ga, 43% at the one Zn, and up to 17% too large at three O. With semicore potentials, which we tried afterwards, its median miss was 18%. We found none at In or H, or in a film.", "series": "Quadrupole couplings: pairs of H in oxygen vacancies in amorphous In–Ga–Zn oxide (In:Ga:Zn = 2:3:1)", "cell": {"name": "cell 2, site 93", "atoms_with_no_defect": "In24 Ga36 Zn12 O102", "side_Å": 12.98, "film's_density_g/cm³": 5.81}, "charge": "+2", "hydrogen_is": "one H on metal and a hydroxyl", "metals_about_the_vacant_site_in_the_perfect_film": "InGa2", "atoms_within_4_Å_of_the_defect_or_described_below,_by_their_numbers_in_this_cell,_xyz_in_Å": "the vacant site: -0.18 -0.34 -0.41; H 173: 0.00 0.00 0.00; H 174: 1.54 -1.84 -0.77; O 171: 2.23 -2.49 -0.96; Ga 47: -0.37 -0.49 1.57; In 9: -0.57 1.56 -1.06; O 90: -0.26 0.03 -2.49; O 158: 1.04 -1.91 1.43; O 98: 3.16 -0.29 0.03; Ga 54: 3.79 -1.31 -1.42; Ga 53: 2.07 -3.44 0.98; O 130: -0.39 -3.13 -1.57; Ga 49: -1.07 -1.61 -2.32; Ga 35: 1.19 -4.02 -1.96; O 86: -1.98 0.55 1.53; O 93: 0.94 0.54 2.41; O 110: -2.48 -1.55 -1.15; Ga 26: 2.55 -0.82 1.72; O 164: -0.35 2.88 0.62; O 102: 3.05 -0.51 -3.00; O 139: 1.67 -4.85 -0.28; O 118: -2.66 1.50 -1.20; O 117: 3.56 -2.50 1.62; O 138: 1.54 2.27 -1.67; O 153: 2.13 -3.43 -3.52; Zn 60: 1.01 2.39 1.98; Zn 61: 2.97 1.46 -0.53; Zn 66: -1.82 -3.38 -0.16; O 141: -1.17 -1.44 2.98; Ga 40: -3.58 -0.08 -1.26; In 17: 1.44 0.91 -3.36; O 167: 4.79 -2.83 -1.97; In 5: -2.30 2.60 1.69; O 123: 2.86 2.38 1.16; O 76: -0.82 -4.09 1.42", "nuclei": [{"nucleus": "²H of atom 173", "is": "an H on metal", "neighbours_(and_how_many_O_each_metal_has)": "Ga at 1.68 Å (4 O), In at 1.97 Å (5 O); nearest O at 2.51 and 2.56 Å", "C_Q_MHz": {"r²SCAN": 0.064, "LAK": 0.067, "HSE06": 0.066}, "η": {"r²SCAN": 0.26, "LAK": 0.25, "HSE06": 0.25}}, {"nucleus": "²H of atom 174", "is": "a hydroxyl's H", "neighbours_(and_how_many_O_each_metal_has)": "nearest O at 0.969 and 2.25 Å; its O has Ga at 2.01 Å (5 O), Ga at 2.10 Å (5 O), Ga at 2.17 Å (5 O)", "C_Q_MHz": {"r²SCAN": 0.287, "LAK": 0.287, "HSE06": 0.289}, "η": {"r²SCAN": 0.03, "LAK": 0.03, "HSE06": 0.03}}, {"nucleus": "¹⁷O of atom 171", "is": "a hydroxyl's O", "neighbours_(and_how_many_O_each_metal_has)": "Ga at 2.01 Å (5 O), Ga at 2.10 Å (5 O), Ga at 2.17 Å (5 O); H at 0.969 Å", "from_the_defect_Å": 0.97, "in_the_perfect_film": "Ga at 1.89 Å (5 O), Ga at 1.92 Å (5 O), Ga at 1.95 Å (5 O)", "moved_from_there_Å": 0.52, "in_the_perfect_film_in_r²SCAN": {"C_Q_MHz": 4.77, "η": 0.34}, "C_Q_MHz": {"r²SCAN": -5.99, "LAK": -6.37, "HSE06": -5.94}, "η": {"r²SCAN": 0.44, "LAK": 0.39, "HSE06": 0.46}}, {"nucleus": "⁷¹Ga of atom 47", "is": "the nearest metal to an H on metal", "neighbours": "O at 1.87, 1.89, 1.92 and 2.00 Å; H at 1.68 Å; nearest metal Ga at 2.94 Å", "from_the_defect_Å": 1.68, "in_the_perfect_film": "O at 1.85, 1.90, 1.92, 1.96 and 2.02 Å; nearest metal Ga at 2.90 Å", "moved_from_there_Å": 0.18, "in_the_perfect_film_in_r²SCAN": {"C_Q_MHz": -17.5, "η": 0.9}, "C_Q_MHz": {"r²SCAN": 15.7, "LAK": 16.0, "HSE06": 16.3}, "η": {"r²SCAN": 0.53, "LAK": 0.53, "HSE06": 0.5}}], "other_atoms_within_4_Å": {"columns": "the atom (and its neighbours), its distance from the defect in Å, C_Q in MHz in the perfect film in r²SCAN, the same here in r²SCAN, LAK and HSE06, and η here in r²SCAN", "rows": ["In 9 (5 O and 1 H, was 6 O) 1.97 127 210 207 219 0.48", "O 90 (In2Ga, was In3Ga) 2.12 -2.31 4.69 4.30 4.94 0.94", "O 158 (Ga3) 2.26 5.16 5.41 5.13 5.57 0.39", "O 98 (Ga2Zn) 2.38 5.57 5.37 5.02 5.55 0.55", "Ga 54 (5 O) 2.40 19.0 -14.5 -14.7 -15.2 0.68", "Ga 53 (5 O) 2.43 16.0 17.5 17.4 17.9 0.84", "O 130 (Ga2Zn) 2.45 5.97 5.19 4.84 5.38 0.40", "Ga 49 (4 O, was 5 O) 2.46 -15.9 11.9 12.0 12.6 0.76", "Ga 35 (5 O) 2.51 8.7 -10.2 -10.2 -10.6 0.74", "O 86 (In2Ga) 2.56 4.98 4.62 4.29 4.85 0.42", "O 93 (Ga2Zn2) 2.65 -2.34 -1.93 -1.87 -1.98 0.51", "O 110 (Ga2Zn) 2.70 4.96 4.81 4.47 5.02 0.48", "Ga 26 (5 O) 2.87 -20.0 -24.1 -24.4 -25.0 0.47", "O 164 (In3Zn) 2.97 1.44 1.33 1.23 1.43 0.31", "O 102 (In3Ga) 3.01 -2.11 2.11 1.94 2.23 0.75", "O 139 (In2Ga2) 3.05 -2.28 2.71 2.52 2.84 0.45", "O 118 (In2Ga) 3.19 4.89 5.11 4.69 5.39 0.23", "O 117 (Ga3) 3.20 5.15 5.04 4.70 5.24 0.66", "O 138 (In2GaZn) 3.21 -2.93 -2.86 -2.74 -3.00 0.32", "O 153 (In2GaZn) 3.24 3.66 3.99 3.81 -4.09 0.94", "Zn 60 (4 O) 3.27 15.4 14.8 15.2 15.1 0.42", "Zn 61 (4 O) 3.35 -23.8 -21.0 -21.1 -22.0 0.61", "Zn 66 (4 O) 3.46 29.0 24.0 24.6 24.4 0.50", "O 141 (InGa2) 3.52 3.29 3.53 3.29 3.73 0.45", "Ga 40 (4 O) 3.52 10.7 9.6 9.8 10.1 0.27", "In 17 (6 O) 3.59 121 -106 -107 -113 0.96", "O 167 (In2GaZn) 3.61 2.94 3.66 3.48 3.77 0.41", "In 5 (5 O) 3.86 226 208 207 220 0.35", "O 123 (InGaZn2) 3.90 2.88 2.74 2.63 2.82 0.81", "O 76 (InGaZn) 3.93 6.09 5.94 5.63 6.10 0.13"]}, "run_times": ["r²SCAN ground state, with core levels and field gradients, in VASP, 2 runs (174 to 175 atoms): 697 to 795 s each on 16 vCPUs (AMD EPYC, Intel Xeon).", "LAK ground state, with core levels and field gradients, in VASP (175 atoms): 781 s on 16 vCPUs (AMD EPYC).", "HSE06 ground state, with core levels and field gradients, in VASP (175 atoms): 3,330 s on 16 vCPUs (Intel Xeon)."]}